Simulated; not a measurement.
{"formula": "TaB2", "space_group": "P6/mmm", "property": "the elastic constants, and the bulk, shear and Young's moduli", "method": {"name": "small strains, starting from the crystal as relaxed in r²SCAN", "program": "VASP 6.6.1", "run_in": "r²SCAN", "as_run": ["VASP strained the relaxed crystal, in r²SCAN."], "in_general": "The cell is strained slightly along each independent direction, its atoms are relaxed, and the elastic constants are read from the stresses, in the ground state's own method and magnetic order. The moduli are Hill's means for a dense polycrystal at 0 K. They say how a perfect crystal gives at first, and nothing of when it yields or breaks. Our DFT code, VASP or ABINIT gives the forces and stresses, and our own scripts fit the constants to them. Outside our DFT code they also relax the atoms, and they correct VASP's stress for its cutoff."}, "notes": ["VASP strained the relaxed crystal, in r²SCAN."], "values": {"bulk_modulus_in_GPa": 318, "shear_modulus_in_GPa": 205, "Young's_modulus_in_GPa": 506}, "structure": {"cell": {"a": 3.09, "c": 3.307}, "sites": [["Ta", "1a", 0, 0, 0], ["B", "2d", "1/3", "2/3", 0.5]], "relaxed_in": "r²SCAN", "starting_structure": "a measured one from the Crystallography Open Database"}, "notes_on_the_results": {"notes": ["Elastic constants in GPa (atoms relaxed under strains of about 2%, x along a and y in the plane of a and b): C₁₁ = 622, C₁₂ = 148, C₁₃ = 220, C₃₃ = 456, C₄₄ = 221.", "A polycrystal, by Hill's mean: bulk modulus 318 GPa, shear modulus 205 GPa, Young's modulus 506 GPa, Poisson's ratio 0.24."]}, "run_times": {"this_calculation": ["The learned potential PET-OMat, finite-difference Hessian to precondition DFT's relaxation, 4 runs (3 atoms): 1 to 9 s each on 4 vCPUs (AMD EPYC), summing to 18 s.", "VASP, r²SCAN relaxation in a fixed cell for the elastic constants, 4 runs (3 atoms, 12,672 k-points): from 32 s (1 step) to 6.4 min (2 steps) on 16 vCPUs, summing to 14 min.", "Together these used 3.7 vCPU-hours."]}}